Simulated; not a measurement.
{"formula": "ZrTiAl4", "space_group": "F-43m", "property": "orbital make-up of the electronic states", "method": {"name": "r²SCAN, with Löwdin's projections of the states", "program": "our DFT code", "known_error": "In our tests on 61 crystals, our DFT code and VASP agreed within 0.05 eV on a centre and 1 point on a share nine times in ten, but another choice of orbitals often changes a share by 10 to 60% of itself, and typically moves a centre by 0.1 eV, or by 0.3 for an early metal's d and 0.7 for a metal's p."}, "notes": ["Our DFT code projects the states on free atoms' orbitals, made orthogonal by Löwdin's method, and our own script averages over energy, so counts and shares are approximate.", "A shell's centre is the mean energy of the middle 80% of its filled states, over all its element's atoms, and its marks are the means around their 10% and 90% points. Its count includes its share of the bonds, so a formally empty shell has one too.", "Energies are from the Fermi level, and states are counted down to −17 eV. A shell may have gaps between its marks, so its centre is a mean and needn't be a level. Weight in a distant band can pull a mark far out, and the centre too.", "Densities of states are of both spins, and are converged to about 5%, except beside narrow peaks and in dips. Those at the Fermi level are averaged over about 0.1 eV, so beside a steep edge they take in its tail.", "The rest of the states lies in shells that aren't named, such as most elements' outer s, or in no orbital, as between the atoms. Most metals' empty p shells aren't projected on, so their neighbours' counts and shares take in part of that weight."], "values": {"filled_shells": {"Zr 4d": {"electrons_per_atom": 3.3, "centre_eV": -1.8, "lower_mark_eV": -4.9, "upper_mark_eV": -0.3}, "Ti 3d": {"electrons_per_atom": 2.9, "centre_eV": -1.29, "lower_mark_eV": -3.7, "upper_mark_eV": -0.2}, "Al 3p": {"electrons_per_atom": 2.3, "centre_eV": -3.88, "lower_mark_eV": -8.2, "upper_mark_eV": -1.2}}, "states_at_the_fermi_level_per_eV_per_atom": 0.2, "mean_states_per_eV_per_atom_in_ranges_from_the_fermi_level": {"−1.5 to 0 eV": 0.62, "−0.3 to 0 eV": 0.5, "0 to 0.3 eV": 0.2, "0 to 1.5 eV": 0.63}, "shares_at_the_fermi_level_percent": {"Ti 3d": 49, "Zr 4d": 38, "Al 3p": 6, "the rest": 7}, "states_at_the_fermi_level_per_eV_per_atom_of_its_element": {"Zr 4d": 0.45, "Ti 3d": 0.59, "Al 3p": 0.019}}, "structure": {"cell": {"a": 7.38}, "sites": [["Zr", "4a", 0, 0, 0], ["Ti", "4c", 0.25, 0.25, 0.25], ["Al", "16e", 0.6249, 0.6249, 0.6249]], "relaxed_in": "r²SCAN", "starting_structure": "a calculated one from the Alexandria database"}, "ground_state": {"method": "r²SCAN", "program": "our DFT code", "energy_above_hull_meV_per_atom": 51, "magnetic_order": "none"}, "notes_on_the_results": {"notes": ["Within 1.5 eV of the Fermi level the density of states, per eV and atom and averaged over about 0.1 eV, is highest (1.03) at +1.05 eV. Within 1.5 eV of the Fermi level it is lowest (0.14) at +0.10 eV."]}, "run_times": {"this_property": ["Our DFT code, r²SCAN single point with density of states (6 atoms, 8×8×8 k-mesh, 16×16×16 k-mesh for the density of states): 33 s on 4 vCPUs (Intel Xeon)."]}}